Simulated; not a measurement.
{"material": "amorphous Lu₀.₆Sr₀.₄O₀.₇₉N₀.₃₄ on GaN", "family": "amorphous insulators on GaN and silicon carbide", "design": {"channel": "GaN", "host": "Lu", "guest": "Sr", "share": 0.4, "nitrogen": 0.3}, "what": "one cell of amorphous Lu₀.₆Sr₀.₄O₀.₇₉N₀.₃₄", "formula": "Lu28Sr19N16O37", "method": "Quenched from the melt with the learned potential PET-MAD, which also gave the vibrations, and relaxed with its cell in r²SCAN (our DFT code). The gap with vibrations is from one snapshot, so its difference from the gap at rest is noisy. A gap is at Γ. It passes over one filled level for every 20 anions, and up to as many empty ones that are spread over fewer than ten atoms. The optical permittivity is from r²SCAN in VASP.", "check_against_measurements": {"summary": "Barriers for holes were compared with 18 photoemission values from three groups, mostly of simple oxides on GaN. A change of insulator within one group's values was 0.63 eV off, against 1.03 eV for predicting no change, but among the metal oxides alone it was hardly better than predicting no change. Barriers for electrons failed the same check (1.6 eV off, no better than no change), and oxynitrides, the interface's own dipole and the other properties are unchecked.", "properties": {"barrier for holes": {"bar": "missed, with an error in a change of 0.63 eV, where 0.5 was allowed and predicting no change gives 1.03", "least_change_taken_as_resolved": "0.65 eV"}}, "failed": {"barrier for electrons": "an error in a change of 1.63 eV, against a bar of 0.50 and 1.60 for predicting no change"}}, "known_limit": "Against 12 measured cases on GaN and SiC, ten of this method's conduction edges were within about 0.8 eV, as often high as low. MgO's was about 3 eV too low, and that of an oxide of Al and Ti 1.5 eV too high. So a change in the barrier for electrons between insulators was no better than predicting none.", "caveats": ["By our own rule, a cell is partly crystallised if its cations' strongest Bragg peak is over half a perfect crystal's. Glassy ones have 0.15 to 0.4 of it, and some lie between.", "The hybrid's gaps of these glasses can miss those of real films by about 2 eV either way. Silica's is 9.9 eV against a measured 8.9 (Afanas'ev and Stesmans, 2000), and MgO's barriers on GaN are 2.3 eV for holes and 0.1 for electrons, against a measured 1.2 and 2.8 (Supardan and colleagues, 2019)."], "quench_ps": 13.8, "partly_crystallised": false, "density_g_cm3": 7.187, "optical_permittivity_zz": 4.316, "gap_ev": {"r2scan": 1.653, "hse06": 2.325, "dielectric_dependent_pbe0": 2.907, "dielectric_dependent_pbe0_with_vibrations": 2.841}, "cations": {"Lu": {"anions_around": 5.214, "median_bond_angstrom": 2.225}, "Sr": {"anions_around": 5.316, "median_bond_angstrom": 2.558}}, "largest_force_left_ev_angstrom": 0.034, "structure_from_learned_potential": {"lattice_angstrom": [[11.96, 0.0, 0.0], [0.0, 11.96, 0.0], [0.0, 0.0, 11.96]], "sites_fractional": [["Lu", 0.4077, 0.988, 0.3724], ["Lu", 0.5157, 0.1804, 0.8674], ["Lu", 0.0468, 0.0344, 0.4207], ["Sr", 0.8112, 0.071, 0.6618], ["Lu", 0.1706, 0.7887, 0.4403], ["Sr", 0.9082, 0.5463, 0.7327], ["N", 0.6573, 0.8333, 0.0342], ["Lu", 0.2801, 0.233, 0.4422], ["O", 0.5128, 0.0121, 0.5175], ["O", 0.3572, 0.2828, 0.9044], ["O", 0.3452, 0.8192, 0.3913], ["N", 0.8583, 0.915, 0.308], ["O", 0.512, 0.6028, 0.8807], ["Lu", 0.5029, 0.9192, 0.0971], ["Sr", 0.8324, 0.2836, 0.4038], ["O", 0.1333, 0.6893, 0.1632], ["O", 0.3964, 0.1089, 0.742], ["O", 0.4396, 0.1722, 0.3377], ["Sr", 0.2144, 0.6867, 0.7308], ["N", 0.4715, 0.5206, 0.3843], ["Sr", 0.5002, 0.5264, 0.6958], ["N", 0.5428, 0.3171, 0.7497], ["Lu", 0.654, 0.6514, 0.9718], ["N", 0.0572, 0.8874, 0.5396], ["Lu", 0.5248, 0.3414, 0.3808], ["O", 0.2334, 0.0598, 0.4292], ["Lu", 0.8927, 0.818, 0.4739], ["Lu", 0.8834, 0.0714, 0.1894], ["O", 0.9284, 0.214, 0.0514], ["O", 0.7468, 0.1631, 0.2429], ["O", 0.0153, 0.7155, 0.3754], ["O", 0.0191, 0.7273, 0.81], ["O", 0.1447, 0.0266, 0.0285], ["Sr", 0.8591, 0.8134, 0.9335], ["N", 0.5483, 0.7091, 0.595], ["Lu", 0.7132, 0.3449, 0.6968], ["Lu", 0.5654, 0.5384, 0.2191], ["Sr", 0.0534, 0.3273, 0.2028], ["O", 0.6271, 0.0706, 0.7709], ["O", 0.354, 0.0009, 0.1961], ["Lu", 0.0041, 0.0851, 0.9477], ["Sr", 0.5091, 0.4143, 0.9699], ["N", 0.2067, 0.2538, 0.6092], ["O", 0.1293, 0.9072, 0.2837], ["Sr", 0.296, 0.7873, 0.1934], ["Lu", 0.7231, 0.8154, 0.2076], ["Lu", 0.3545, 0.2892, 0.7091], ["Lu", 0.8348, 0.5408, 0.1835], ["O", 0.7093, 0.5133, 0.6519], ["O", 0.2938, 0.8693, 0.7378], ["Lu", 0.0053, 0.7951, 0.2215], ["O", 0.3717, 0.8385, 0.0083], ["N", 0.4287, 0.6125, 0.1258], ["Lu", 0.4087, 0.1901, 0.1612], ["N", 0.8721, 0.3487, 0.7973], ["O", 0.6687, 0.2515, 0.9803], ["O", 0.7044, 0.6523, 0.2681], ["N", 0.0056, 0.0407, 0.7747], ["O", 0.2301, 0.5836, 0.9212], ["Lu", 0.3768, 0.6673, 0.9706], ["Lu", 0.7192, 0.7074, 0.6627], ["Sr", 0.2957, 0.9868, 0.9033], ["N", 0.8199, 0.8638, 0.6385], ["O", 0.9572, 0.4596, 0.0634], ["O", 0.2979, 0.4621, 0.7152], ["O", 0.7589, 0.6714, 0.8342], ["Lu", 0.1831, 0.0596, 0.1935], ["Sr", 0.3062, 0.4836, 0.245], ["Lu", 0.4148, 0.6729, 0.4709], ["Sr", 0.2175, 0.0354, 0.6439], ["O", 0.0279, 0.1329, 0.2674], ["N", 0.6981, 0.2274, 0.552], ["O", 0.2391, 0.2319, 0.1783], ["Sr", 0.4913, 0.8966, 0.6858], ["N", 0.2347, 0.6361, 0.5196], ["N", 0.6854, 0.4027, 0.3146], ["O", 0.5741, 0.9158, 0.2658], ["O", 0.8561, 0.647, 0.5298], ["O", 0.2016, 0.3837, 0.3873], ["Lu", 0.9912, 0.8745, 0.7062], ["Lu", 0.8378, 0.3501, 0.9709], ["Lu", 0.9902, 0.5579, 0.4495], ["Sr", 0.0535, 0.6262, 0.9998], ["N", 0.6993, 0.4872, 0.0676], ["O", 0.8807, 0.7125, 0.1151], ["O", 0.0359, 0.4635, 0.5926], ["O", 0.9418, 0.1392, 0.5087], ["N", 0.4934, 0.3497, 0.1816], ["O", 0.8858, 0.9849, 0.033], ["Lu", 0.6691, 0.3088, 0.1606], ["Lu", 0.5434, 0.1626, 0.6125], ["O", 0.4967, 0.0794, 0.0232], ["Lu", 0.209, 0.4536, 0.5565], ["Sr", 0.1992, 0.3979, 0.885], ["Sr", 0.6792, 0.0376, 0.3907], ["Sr", 0.0097, 0.2555, 0.6586], ["Sr", 0.7051, 0.0485, 0.9622], ["Sr", 0.6843, 0.5601, 0.4526], ["O", 0.9331, 0.459, 0.3208], ["O", 0.4286, 0.2852, 0.5356]]}, "structure_after_r2scan": {"lattice_angstrom": [[12.238, 0.141, 0.103], [0.141, 11.729, 0.117], [0.103, 0.117, 11.884]], "sites_fractional": [["Lu", 0.4126, 0.9963, 0.3574], ["Lu", 0.5218, 0.1766, 0.8705], ["Lu", 0.0544, 0.0489, 0.4293], ["Sr", 0.8076, 0.0777, 0.6627], ["Lu", 0.1742, 0.7958, 0.4351], ["Sr", 0.8997, 0.5493, 0.7287], ["N", 0.6725, 0.832, 0.0346], ["Lu", 0.2822, 0.2465, 0.4372], ["O", 0.485, 0.0163, 0.5227], ["O", 0.3786, 0.2491, 0.9616], ["O", 0.3413, 0.8315, 0.3798], ["N", 0.8493, 0.9083, 0.3084], ["O", 0.5005, 0.6128, 0.8829], ["Lu", 0.5148, 0.9037, 0.0957], ["Sr", 0.8234, 0.2743, 0.3987], ["O", 0.131, 0.7413, 0.097], ["O", 0.3947, 0.116, 0.751], ["O", 0.4317, 0.1825, 0.3335], ["Sr", 0.2159, 0.6967, 0.7249], ["N", 0.4855, 0.5156, 0.3882], ["Sr", 0.4941, 0.5399, 0.6905], ["N", 0.5303, 0.325, 0.7546], ["Lu", 0.6517, 0.6569, 0.9568], ["N", 0.064, 0.8936, 0.5438], ["Lu", 0.5356, 0.3325, 0.3837], ["O", 0.2294, 0.0765, 0.4081], ["Lu", 0.9039, 0.8184, 0.4606], ["Lu", 0.8773, 0.0665, 0.2018], ["O", 0.8711, 0.1732, 0.0398], ["O", 0.7331, 0.1483, 0.2586], ["O", 0.0366, 0.7136, 0.3617], ["O", 0.0181, 0.7089, 0.8036], ["O", 0.1531, 0.0983, 0.012], ["Sr", 0.8752, 0.8012, 0.9429], ["N", 0.5502, 0.7217, 0.5829], ["Lu", 0.7004, 0.3473, 0.6972], ["Lu", 0.5654, 0.5379, 0.2166], ["Sr", 0.0582, 0.3447, 0.2365], ["O", 0.6244, 0.0693, 0.7597], ["O", 0.3447, 0.0123, 0.1808], ["Lu", 0.9916, 0.0698, 0.9596], ["Sr", 0.5115, 0.4152, 0.9634], ["N", 0.2102, 0.247, 0.608], ["O", 0.1235, 0.9207, 0.2801], ["Sr", 0.2876, 0.8053, 0.1849], ["Lu", 0.737, 0.802, 0.2045], ["Lu", 0.3468, 0.2992, 0.7081], ["Lu", 0.8223, 0.5221, 0.1832], ["O", 0.7041, 0.519, 0.6528], ["O", 0.2986, 0.8746, 0.7473], ["Lu", 0.0071, 0.8106, 0.1993], ["O", 0.3805, 0.8372, 0.0024], ["N", 0.4312, 0.635, 0.1412], ["Lu", 0.4127, 0.1931, 0.1417], ["N", 0.8618, 0.3445, 0.7877], ["O", 0.6636, 0.2537, 0.9653], ["O", 0.7001, 0.6447, 0.2683], ["N", 0.9233, 0.9899, 0.8207], ["O", 0.2469, 0.5123, 0.014], ["Lu", 0.3636, 0.6563, 0.9864], ["Lu", 0.7173, 0.7166, 0.6434], ["Sr", 0.3053, 0.9989, 0.9115], ["N", 0.8131, 0.8725, 0.6065], ["O", 0.9537, 0.4297, 0.073], ["O", 0.299, 0.4765, 0.7158], ["O", 0.7562, 0.6919, 0.8188], ["Lu", 0.1795, 0.0784, 0.1931], ["Sr", 0.3188, 0.471, 0.2237], ["Lu", 0.426, 0.6835, 0.4553], ["Sr", 0.2564, 0.0302, 0.6223], ["O", 0.0161, 0.1449, 0.2697], ["N", 0.6758, 0.2448, 0.5401], ["O", 0.2402, 0.2542, 0.1781], ["Sr", 0.494, 0.8934, 0.6969], ["N", 0.2556, 0.6528, 0.5228], ["N", 0.697, 0.4013, 0.291], ["O", 0.5635, 0.9158, 0.2703], ["O", 0.8596, 0.6461, 0.5208], ["O", 0.1948, 0.4033, 0.3855], ["Lu", 0.9697, 0.8622, 0.7027], ["Lu", 0.8246, 0.3441, 0.9631], ["Lu", 0.9946, 0.5599, 0.4442], ["Sr", 0.0638, 0.5935, 0.999], ["N", 0.7032, 0.4905, 0.0447], ["O", 0.8826, 0.6976, 0.1305], ["O", 0.0494, 0.4829, 0.5956], ["O", 0.9457, 0.153, 0.5206], ["N", 0.4988, 0.3505, 0.1753], ["O", 0.9439, 0.9457, 0.0785], ["Lu", 0.6662, 0.2907, 0.155], ["Lu", 0.5347, 0.1655, 0.6133], ["O", 0.5232, 0.0689, 0.0283], ["Lu", 0.2195, 0.4755, 0.5541], ["Sr", 0.2031, 0.3143, 0.9816], ["Sr", 0.6754, 0.0068, 0.4056], ["Sr", 0.0183, 0.28, 0.6526], ["Sr", 0.722, 0.0444, 0.9498], ["Sr", 0.6928, 0.5454, 0.4474], ["O", 0.9233, 0.4561, 0.3335], ["O", 0.4206, 0.2952, 0.5375]]}, "run_times": ["r²SCAN and HSE06 on the channel's crystal in our DFT code (4 atoms): 11 s on 16 vCPUs (Intel Xeon).", "melt, quench and vibrations of the glass with PET-MAD, 6 runs (100 atoms): 1,639 to 1,878 s each on 4 vCPUs (AMD EPYC).", "r²SCAN relaxation of the glass in our DFT code, 6 runs (100 atoms): 464 to 709 s each on 16 vCPUs (AMD EPYC, Intel Xeon).", "levels of the glass in our DFT code, once with HSE06 and twice with dielectric-dependent PBE0, 6 runs (100 atoms): 553 to 1,160 s each on 16 vCPUs (AMD EPYC, Intel Xeon).", "melt and quench of the insulator on the channel with PET-MAD, 10 runs (282 atoms): 758 to 1,729 s each on 16 vCPUs (AMD EPYC, Intel Xeon).", "r²SCAN relaxation of the stack in our DFT code, 10 runs (372 atoms): 607 to 1,514 s each on 16 vCPUs (AMD EPYC, Intel Xeon)."]}